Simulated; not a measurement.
{"formula": "La3AcZr4O14", "space_group": "R-3m", "property": "electric field gradients and quadrupole couplings", "method": {"name": "r²SCAN", "program": "dft", "known_error": "In our tests on 74 crystals, 83 quadrupole couplings of various elements lay typically 10% from the measured ones, and within 25% four times in five, though small ones can be far off."}, "notes": ["The gradients are for atoms at rest. Vzz is the tensor's principal value of largest size. A coupling is the size of eQVzz/h, for the isotope's tabulated quadrupole moment Q (Stone, IAEA, INDC(NDS)-0833, 2021). A site's number counts its element's sites in the structure's order.", "We haven't compared a gradient at Ac with measurement, so the known error doesn't cover it.", "The values leave out spin–orbit coupling.", "The remaining notes are on the crystal's structure and ground state.", "The gap in r²SCAN is typically 20 to 30% too narrow, by our tests."], "caution": "Some of these results are doubtful; see the notes after them.", "structure": {"cell": {"a": 7.681, "c": 18.821}, "sites": [["La", "9d", 0.5, 0, 0.5], ["Ac", "3a", 0, 0, 0], ["Zr", "3b", 0, 0, 0.5], ["Zr", "9e", 0.5, 0, 0], ["O", "6c", 0, 0, 0.1288], ["O", "18h", 0.137, 0.863, 0.4435], ["O", "18h", 0.1364, 0.8636, 0.694]], "relaxed_in": "r²SCAN", "starting_structure": "a guess, made by putting other elements into another crystal's structure, and relaxing or resizing it with learned potentials"}, "values": {"sites": {"La": {"Vzz_1e21_V_per_m2": -18.1, "asymmetry": 0.02, "Vzz_axis": "towards a neighbouring O", "isotope": "139La", "quadrupole_coupling_size_MHz": 90.3, "highest_NQR_line_MHz": 19.3}, "Ac": {"Vzz_1e21_V_per_m2": -22.6, "asymmetry": 0.0}, "Zr1": {"Vzz_1e21_V_per_m2": 10.5, "asymmetry": 0.0, "isotope": "91Zr", "quadrupole_coupling_size_MHz": 44.9, "highest_NQR_line_MHz": 13.5}, "Zr2": {"Vzz_1e21_V_per_m2": 10.5, "asymmetry": 0.09, "isotope": "91Zr", "quadrupole_coupling_size_MHz": 44.7, "highest_NQR_line_MHz": 13.4}, "O1": {"Vzz_1e21_V_per_m2": -0.165, "asymmetry": 0.0, "isotope": "17O", "quadrupole_coupling_size_MHz": 0.102, "highest_NQR_line_MHz": 0.031}, "O2": {"Vzz_1e21_V_per_m2": -1.83, "asymmetry": 0.92, "isotope": "17O", "quadrupole_coupling_size_MHz": 1.13, "highest_NQR_line_MHz": 0.304}, "O3": {"Vzz_1e21_V_per_m2": 1.82, "asymmetry": 0.65, "isotope": "17O", "quadrupole_coupling_size_MHz": 1.13, "highest_NQR_line_MHz": 0.317}}}, "ground_state": {"method": "r²SCAN", "program": "dft", "energy_above_hull_meV_per_atom": 0, "magnetic_order": "none"}, "notes_on_the_results": {"notes": ["Among the atoms of La, Vzz lies along 3 different directions.", "Where the asymmetry is near 1, Vzz's sign and axis say little."]}, "run_times": {"this_property": ["r²SCAN single point with electric field gradients (22 atoms, 5×5×5 k-mesh): 33 s on 4 vCPUs (Intel Xeon)."]}}